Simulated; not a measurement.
{"formula": "CeFe2H6", "space_group": "P6/mmm", "property": "electric field gradients and quadrupole couplings", "method": {"name": "r²SCAN", "program": "dft", "known_error": "In our tests on 74 crystals, none a known magnet or with a U, 83 quadrupole couplings lay typically 10% from the measured ones, but small ones can be far off, and in four salts with nearly degenerate d orbitals Fe's Mössbauer splittings were mostly 1.6 to 3 times too large."}, "notes": ["The gradients are for atoms at rest. Vzz is the tensor's principal value of largest size. A coupling is the size of eQVzz/h, for the isotope's tabulated quadrupole moment Q (Stone, IAEA, INDC(NDS)-0833, 2021).", "Spin–orbit coupling is left out, which can move the gradients at and beside Ce. In our tests it moved some heavy elements' by next to nothing, and Bi's in Bi₂Se₃ by over half.", "The gradients are those of the magnetic state, whose order, uneven filling of the orbitals or slight distortion can give a site a gradient or an asymmetry that the structure's symmetry forbids. Where it makes a site's atoms differ, the largest is given. An NQR line leaves out the hyperfine field of that order, which would split it.", "Our tests had no ²H.", "The remaining notes are on the crystal's structure and ground state.", "r²SCAN leaves the 4f electron of trivalent Ce at the Fermi level, which can make an insulator a metal. A partly filled 4f shell has several states in r²SCAN, and a calculation can end in one that is up to 0.1 eV per atom above the lowest.", "r²SCAN can give a metal moments that are too large, or that the real one lacks, and can choose the wrong order."], "caution": "Some of these results are doubtful; see the notes after them.", "structure": {"cell": {"a": 4.416, "c": 4.536}, "sites": [["Ce", "1a", 0, 0, 0], ["Fe", "2d", "1/3", "2/3", 0.5], ["H", "6i", 0.5, 0, 0.2508]], "relaxed_in": "r²SCAN", "starting_structure": "a guess, made by putting other elements into another crystal's structure, and relaxing or resizing it with learned potentials"}, "values": {"sites": {"Ce": {"Vzz_1e21_V_per_m2": null}, "Fe": {"Vzz_1e21_V_per_m2": 0.45, "asymmetry": 0.0}, "H": {"Vzz_1e21_V_per_m2": -0.39, "asymmetry": 0.34, "Vzz_axis": "at right angles to c", "isotope": "2H", "quadrupole_coupling_size_MHz": 0.027, "highest_NQR_line_MHz": 0.022}}}, "ground_state": {"method": "r²SCAN", "program": "dft", "energy_above_hull_meV_per_atom": 0, "magnetic_order": "ferromagnetic"}, "notes_on_the_results": {"notes": ["In 10²¹ V/m², Vzz comes out as +17.9 (asymmetry 0.00) at Ce. That isn't given as a value, since the f shell may be partly filled, and this calculation can't be relied on for which of its orbitals are filled.", "At Fe, a coarser mesh of k-points may change the gradient by up to a quarter, or by 0.04 × 10²¹ V/m² where it is small."]}, "run_times": {"this_property": ["r²SCAN single point with electric field gradients, 2 runs (9 atoms, spin-polarised): 27 s (3,150 k-points) and 2.3 min (6,498 k-points) on 16 vCPUs."]}}